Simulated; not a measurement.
{"formula": "CaMnRuO6", "space_group": "P312", "property": "magnetocrystalline anisotropy and orbital moments", "method": {"name": "r²SCAN with spin–orbit coupling, by second variation with a local stand-in for r²SCAN's exchange–correlation kernel in the spins' response", "program": "dft", "known_error": "On 20 ferromagnetic metals in our tests, given their measured structures and orders, it had the measured easy direction for 15 and the anisotropy constant within a factor of two for 10, but another order can reverse its sign."}, "notes": ["These values belong to the calculated collinear order, which may well not be the real one, and another order would have others.", "The finest k-mesh has 4,096 points, with 71 empty bands and a smearing of 0.1 eV.", "The remaining notes are on the crystal's structure and ground state.", "r²SCAN+U can choose the wrong magnetic order, or give one to a crystal that really has none."], "caution": "The crystal's structure or ground state is in some doubt; see the notes after the results.", "structure": {"cell": {"a": 5.021, "c": 4.993}, "sites": [["Ca", "1a", 0, 0, 0], ["Mn", "1d", "1/3", "2/3", 0.5], ["Ru", "1f", "2/3", "1/3", 0.5], ["O", "6l", 0.0036, 0.3747, 0.7088]], "relaxed_in": "r²SCAN+U (U = 1.7 eV on Mn)", "starting_structure": "a calculated one from the Alexandria database"}, "values": {"anisotropy_constant_MJ_per_m3": null}, "ground_state": {"method": "r²SCAN+U", "program": "dft", "energy_above_hull_meV_per_atom": 35, "magnetic_order": "ferrimagnetic", "kind_of_order_is_decided_in_this_method": false}, "notes_on_the_results": {"notes": ["None of the figures below is given as a value, since it is an oxide or a halide that comes out as a metal, which is often false and then spoils the anisotropy.", "Spin–orbit coupling is added to the collinear state by second variation. In r²SCAN the spin moments within atomic spheres are Mn 2.40, Ru −1.04, O −0.05 μB. This calculation leaves out the U, so its moments and gap differ from the ground state's. The net spin moment gives μ₀M = 0.11 T. The magnetic atoms are taken to be those of Mn and Ru.", "The easy axis comes out as c. Spins at right angles to it, along [1 −1 0], cost 0.71 meV per magnetic atom more, so K = 2.08 MJ/m³, to within about 0.15 from the k-points and their smearing.", "Orbital moments within atomic spheres, in second variation, with the spins along c and then along [1 −1 0], and positive where parallel to the atom's spin: Mn −0.022 and −0.019; Ru −0.055 and −0.053 μB.", "In the calculated order, spins are opposed in all of the Mn–Ru pairs at 2.90 Å. The real crystal's pattern can be another.", "The remaining notes are on the crystal's structure and ground state.", "The magnetic order is undecided, since the lowest states are too close to rank with confidence.", "The Ru ions lie on a symmetry axis and, by a rough count from the net moment, may have their d level partly filled. Uniform strains that split it led to no clearly lower state, but no run started from a Jahn–Teller distortion that alternates from ion to ion. So r²SCAN+U could have missed a gap that needs such a distortion, or an order of the orbitals or charges.", "The crystal comes out as a metal with its U, which suits insulators: a U favours moments, and an order of charges or orbitals that would open a gap can be missed.", "The ground state leaves out spin–orbit coupling, which is strong on Ru, and can change or remove the moments, and with them the order and any gap."]}, "run_times": {"this_property": ["r²SCAN single point with force-theorem magnetic anisotropy, 2 runs (9 atoms, 8×8×8 k-mesh, spin-polarised): 44 s and 1.9 min (16×16×16 k-mesh for the non-self-consistent bands) on 16 vCPUs (AMD EPYC).", "pymatgen, Ewald sums of magnetic dipoles: 1 s on 4 vCPUs (AMD EPYC).", "Together these used 42 vCPU-minutes."]}}